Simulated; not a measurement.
{"formula": "Cs2Ca3Br8", "space_group": "C2/m", "property": "Bader charges", "method": {"name": "r²SCAN+rVV10, with Bader's analysis of the density", "program": "our DFT code", "known_error": "In our tests on over 100 crystals, our DFT code's and VASP's mean charges of an element differed by 0.01 e in the median, and by about 0.3 e at most, in perchlorates, where our DFT code's match a calculation with all the electrons."}, "notes": ["A Bader charge is not an oxidation state: in a salt it's usually smaller, and in an alloy it also counts how the atoms share the space.", "Our own script averages the atoms' charges, and gives any maximum of the density on a bond between two like atoms of a non-metal or metalloid to those atoms.", "The remaining notes are on the crystal's structure and ground state.", "The gap of a halide in r²SCAN+rVV10 is typically 25 to 35% too narrow, by our tests."], "structure": {"cell": {"a": 17.168, "b": 8.579, "c": 7.423, "beta": 107.55}, "sites": [["Cs", "4i", 0.2636, 0, 0.8295], ["Ca", "2a", 0, 0, 0], ["Ca", "4h", 0, 0.2588, 0.5], ["Br", "4i", 0.0957, 0, 0.3993], ["Br", "4i", 0.3913, 0, 0.5377], ["Br", "8j", 0.0964, 0.2321, 0.8904]], "relaxed_in": "r²SCAN+rVV10", "starting_structure": "a calculated one from the Alexandria database"}, "values": {"mean_charges_e": {"Cs": 0.86, "Ca": 1.57, "Br": -0.8}, "mean_basin_volumes_Å3": {"Cs": 39.3, "Ca": 13.8, "Br": 43.7}}, "ground_state": {"method": "r²SCAN+rVV10", "program": "our DFT code", "energy_above_hull_meV_per_atom": 43, "magnetic_order": "none"}, "notes_on_the_results": {"notes": ["The basins leave out 10% of the cell, where the density is under 0.001 electrons per bohr³."]}, "run_times": {"this_property": ["Our DFT code, r²SCAN+rVV10 single point with Bader charges (13 atoms, 80 k-points): 14 s on 16 vCPUs (Intel Xeon)."]}}